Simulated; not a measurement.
{"formula": "Ba3NF3", "space_group": "P2_1/m", "property": "Seebeck coefficient against doping and temperature", "of": {"carriers": "holes"}, "method": {"name": "Boltzmann equation at a constant relaxation time, on r²SCAN's bands with spin–orbit coupling", "program": "The DFT code and BoltzTraP2 26.3.1", "known_error": "In our only tests with gaps over 1 eV in r²SCAN, on three oxides and TiCoSb, whose gaps reach 2.2 eV, it fell short of all 14 measured coefficients, typically by a third. Our checks add no k-points between the lines that a note describes, so a value can occasionally be off by several times what they show, above all where many bands cross near an edge, as in a supercell."}, "notes": ["Each mass is that of one parabolic band with as many holes and the same conductivity or Seebeck coefficient.", "While one sign of carrier conducts, the coefficient depends on how the relaxation time changes with energy, and not on its length. The second set of values has scattering in proportion to the density of states, which in doped crystals missed measurements by more, nearly always falling short, and sometimes had the wrong sign.", "Doping only moves the Fermi level in the static crystal's bands, which is crude at 10²¹ per cm³. Phonon drag and polarons are left out, and whether the crystal can be so doped or so heated isn't calculated.", "The remaining notes are on the crystal's structure and ground state.", "The gap in r²SCAN is typically 20 to 30% too narrow, by our tests."], "caution": "Some of these results are doubtful; see the notes after them.", "structure": {"cell": {"a": 7.602, "b": 4.052, "c": 10.602, "beta": 102.14}, "sites": [["Ba", "2e", 0.0831, 0.25, 0.3677], ["Ba", "2e", 0.2247, 0.25, 0.9244], ["Ba", "2e", 0.5933, 0.25, 0.3453], ["N", "2e", 0.1675, 0.25, 0.657], ["F", "2e", 0.0103, 0.25, 0.108], ["F", "2e", 0.5544, 0.25, 0.0977], ["F", "2e", 0.6478, 0.25, 0.6053]], "relaxed_in": "r²SCAN", "starting_structure": "a calculated one from the Alexandria database"}, "values": {"net_doping_per_cm3": [1e+18, 1e+19, 1e+20, 1e+21], "seebeck_coefficient_microvolt_per_K": {"300 K": [723, 525, 327, 138], "600 K": [782, 584, 386, 187], "900 K": [795, 611, 412, 212]}, "seebeck_coefficient_with_scattering_by_density_of_states_microvolt_per_K": {"300 K": [719, 521, 325, 156], "600 K": [798, 600, 402, 206], "900 K": [703, 614, 416, 214]}, "seebeck_coefficient_by_axis_microvolt_per_K": {"best conducting": {"300 K": [737, 538, 341, 149], "600 K": [788, 590, 391, 191], "900 K": [803, 611, 412, 210]}, "second": {"300 K": [654, 455, 255, 35], "600 K": [717, 519, 321, 134], "900 K": [710, 606, 411, 237]}, "third": {"300 K": [684, 486, 289, 109], "600 K": [850, 652, 457, 294], "900 K": [279, 787, 600, 411]}}, "conductivity_over_relaxation_time_1e18_per_ohm_m_s": {"300 K": [0.006, 0.06, 0.59, 5.2], "600 K": [0.005, 0.05, 0.5, 4.7], "900 K": [0.0045, 0.044, 0.44, 4.3]}, "conductivity_over_relaxation_time_by_axis_1e18_per_ohm_m_s": {"best conducting": {"300 K": [0.015, 0.15, 1.5, 14], "600 K": [0.014, 0.14, 1.4, 13], "900 K": [0.012, 0.12, 1.2, 12]}, "second": {"300 K": [0.0029, 0.029, 0.27, 1.5], "600 K": [0.0013, 0.013, 0.13, 0.9], "900 K": [0.001, 0.0098, 0.097, 0.84]}, "third": {"300 K": [9.3e-06, 9.3e-05, 0.00089, 0.0063], "600 K": [7.3e-06, 7.3e-05, 0.00073, 0.007], "900 K": [1.8e-05, 0.00012, 0.0012, 0.014]}}, "undoped_seebeck_coefficient_microvolt_per_K": {"900 K": -717}, "undoped_seebeck_coefficient_with_scattering_by_density_of_states_microvolt_per_K": {"900 K": -871}, "undoped_seebeck_coefficient_by_axis_microvolt_per_K": {"best conducting": {"900 K": -905}, "second": {"900 K": -493}, "third": {"900 K": -1007}}, "undoped_conductivity_over_relaxation_time_1e18_per_ohm_m_s": {"900 K": 0.0012}, "undoped_conductivity_over_relaxation_time_by_axis_1e18_per_ohm_m_s": {"best conducting": {"900 K": 0.0017}, "second": {"900 K": 0.0017}, "third": {"900 K": 0.00019}}, "undoped_carriers_of_each_sign_per_cm3": {"900 K": 2.9e+16}, "fermi_level_below_the_valence_band_top_eV": {"300 K": [-0.17, -0.11, -0.05, 0.03], "600 K": [-0.38, -0.26, -0.14, 0.0], "900 K": [-0.6, -0.42, -0.24, -0.04]}, "conductivity_mass_in_electron_masses": {"300 K": [4.7, 4.7, 4.7, 5.4], "600 K": [5.6, 5.6, 5.7, 6.0], "900 K": [6.3, 6.3, 6.4, 6.6]}, "seebeck_mass_in_electron_masses": {"300 K": [5.9, 5.9, 5.9, 5.4], "600 K": [4.7, 4.7, 4.6, 4.3], "900 K": [3.8, 3.8, 3.8, 3.6]}, "highest_power_factor_over_relaxation_time_1e10_W_per_m_K2_s": {"300 K": 10, "600 K": 17, "900 K": 19}, "doping_at_that_power_factor_per_cm3": {"300 K": 6e+20, "600 K": 1e+21, "900 K": 1e+21}, "seebeck_coefficient_at_that_power_factor_microvolt_per_K": {"300 K": 174, "600 K": 187, "900 K": 212}, "gap_of_these_bands_eV": 1.55}, "ground_state": {"method": "r²SCAN", "program": "dft", "energy_above_hull_meV_per_atom": 41, "magnetic_order": "none"}, "notes_on_the_results": {"notes": ["The undoped crystal's own electrons and holes change the coefficient by 10 μV/K or more up to 10¹⁸ per cm³ at 900 K, and the second set's often at heavier doping and lower temperature too. Those values hang on the gap, and on giving electrons and holes the same relaxation time. r²SCAN usually makes a gap too narrow. HSE06 gives these bands a gap of 2.27 eV.", "The bands have a gap of 1.55 eV, against a gap of 1.55 eV without spin–orbit coupling.", "Within 0.3 eV of their top, the valence bands have maxima at the zone-boundary point k = (0, 0.5, 0.5) (one valley, shared by 2 bands), at a point near k = (0.52, 0.36, −0.17) (2 valleys, 0.25 eV lower) and at the zone-boundary point k = (0.5, 0.5, −0.5) (one valley, 0.27 eV lower). Here k is in the reciprocal axes of the conventional cell. Valleys with a barrier of under 15 meV between them count as one. Where two bands cross, the interpolation can make the crossing look like a valley.", "The sums count the calculated bands' states within 1.2 eV of the band edges, with BoltzTraP2's limit on the Fermi function's argument (fd._FD_XMAX) set to 60. For the second set, our script finds the mean squared velocity at each energy in bins of 0.005 meV, on up to eight randomly shifted k-meshes.", "BoltzTraP2 interpolated the bands from 447 k-points that symmetry leaves distinct, and misses further points near the edges by about 1 meV. The crystal's lattice planes lie up to 10.4 Å apart, so each k-point near a band edge was put on a line of 12 across the zone, at right angles to those planes. As a check, the sums were repeated with lines of half as many, and with a Fourier series that is smoother from one line to the next, each time with other random shifts. That changes the given tables of Seebeck coefficients and conductivities by 3% or less, with a coefficient's size taken as at least 86 μV/K and at most 500.", "The undoped values hang on the gap, and the coefficient above all on the assumption that electrons and holes have the same relaxation time. At 900 K they hold only for a perfect crystal, since a real one's defects can outnumber so few carriers. At 300 and 600 K so few carriers cross the gap that they aren't given.", "The values without an axis are for grains of all orientations side by side. In so low a symmetry the axes are the conductivity's principal ones, which are found anew at each doping and temperature. It can conduct under 5% as well along the third as it does at best, so the coefficient there is of little use.", "The highest power factor is sought among the dopings of 10¹⁷ to 10²¹ per cm³ that give the coefficient the carriers' own sign, and leave the Fermi level within 0.5 eV of the gap. At 600 and 900 K it is still rising at one of those limits."]}, "run_times": {"this_property": ["r²SCAN+SOC single point with band energies, 3 runs (14 atoms, 30 k-points): from 20 s (bands at 39 k-points) to 44 s (bands at 100 k-points) on 16 vCPUs, summing to 97 s.", "r²SCAN+SOC single point with band energies (14 atoms, 30 k-points, bands at 203 k-points): 4.8 min on 16 vCPUs (Intel Xeon).", "BoltzTraP2, band interpolation and Boltzmann transport, 3 runs (14 atoms, 10 bands): from 12 s (294 irreducible k-points) to 16 s (447 irreducible k-points) on 4 vCPUs (AMD EPYC), summing to 41 s.", "BoltzTraP2, band interpolation and search for valleys (14 atoms, 10 bands, 250 irreducible k-points): 4 s on 4 vCPUs (AMD EPYC).", "Together these used 1.8 vCPU-hours."]}}